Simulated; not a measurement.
{"formula": "CuGaCl4", "space_group": "P-42c", "property": "band gap under pressure", "method": {"name": "r²SCAN, from cells of slightly less and more volume with the shape and atoms relaxed, at 0 K", "program": "dft", "known_error": "In our tests of r²SCAN on nine mostly stiff crystals without moments, the gap's dE/d ln V was on average 1.0 eV from the measured one and its dE/dP 7 meV per GPa, though a soft crystal's error per GPa can be many times that."}, "notes": ["The remaining notes are on the crystal's structure and ground state.", "r²SCAN puts Cu's and Ag's filled d levels too high, so such a compound's gap is typically 1 to 2 eV too narrow, and can close."], "caution": "Some of these results are doubtful; see the notes after them.", "structure": {"cell": {"a": 5.43, "c": 10.141}, "sites": [["Cu", "2e", 0, 0, 0], ["Ga", "2b", 0.5, 0, 0.25], ["Cl", "8n", 0.2358, 0.2665, 0.6261]], "relaxed_in": "r²SCAN", "starting_structure": "a measured one from the Crystallography Open Database"}, "values": {"gap_slope_with_pressure_meV_per_GPa": 66.8, "gap_slope_with_log_volume_eV": -0.86, "least_direct_gap_slope_with_log_volume_eV": -1.01, "hydrostatic_bulk_modulus_GPa": 12.9}, "ground_state": {"method": "r²SCAN", "program": "dft", "energy_above_hull_meV_per_atom": 0, "band_gap_eV": 2.32, "magnetic_order": "none"}, "notes_on_the_results": {"notes": ["With 2% less and more volume (steps of 0.02 in ln V), and the shape and atoms relaxed, the pressure changes by +0.27 and −0.24 GPa, which is a bulk modulus of 12.9 GPa. Each 1% of volume changes a by 0.55% and c by −0.11%.", "The r²SCAN gap changes by +18 meV when squeezed and by −17 meV when stretched, so dE/d ln V is −0.86 eV and dE/dP is 66.8 meV per GPa.", "The least direct gap changes by +20 meV when squeezed and by −20 meV when stretched, so its dE/d ln V is −1.01 eV and its dE/dP is 78.3 meV per GPa.", "A slope of under 1 eV in the volume is within the method's error, so even its sign is unsure."]}, "run_times": {"this_property": ["r²SCAN relaxation in a fixed cell, 5 runs (12 atoms, 128 k-points): from 9 s (1 step) to 15 s (3 steps) on 16 vCPUs (AMD EPYC), summing to 58 s.", "r²SCAN single point with band energies, 3 runs (12 atoms, 36 k-points, bands at 15 k-points): 16 s each on 4 vCPUs (AMD EPYC), summing to 48 s.", "Together these used 19 vCPU-minutes."]}}